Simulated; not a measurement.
{"formula": "CaMn2C2", "space_group": "Fddd", "property": "Bader charges", "method": {"name": "r²SCAN, with Bader's analysis of the density", "program": "our DFT code", "known_error": "In our tests on over 100 crystals, our DFT code's and VASP's mean charges of an element differed by 0.01 e in the median, and by about 0.3 e at most, in perchlorates, where our DFT code's match a calculation with all the electrons."}, "notes": ["A Bader charge is not an oxidation state: in a salt it's usually smaller, and in an alloy it also counts how the atoms share the space.", "Our own script averages the atoms' charges, and gives any maximum of the density on a bond between two like atoms of a non-metal or metalloid to those atoms.", "Electrons between the atoms, as in an electride, count as an atom's unless the density has a maximum there.", "The remaining notes are on the crystal's structure and ground state.", "r²SCAN can give a metal moments that are too large, or that the real one lacks, and can choose the wrong order."], "values": {"mean_charges_e": {"Ca": 1.38, "Mn": 0.87, "C": -1.56}, "mean_basin_volumes_Å3": {"Ca": 12.4, "Mn": 10.3, "C": 13.8}}, "structure": {"origin_choice": 2, "cell": {"a": 6.111, "b": 8.591, "c": 9.243}, "sites": [["Ca", "8a", 0.125, 0.125, 0.125], ["Mn", "16g", 0.125, 0.125, 0.4917], ["C", "16f", 0.125, 0.4376, 0.125]], "relaxed_in": "r²SCAN", "starting_structure": "a calculated one, made by putting other elements into a structure from the Materials Project or the Crystallography Open Database and relaxing it with the learned potential PET-OMat"}, "ground_state": {"method": "r²SCAN", "program": "our DFT code", "energy_above_hull_meV_per_atom": 71, "magnetic_order": "antiferromagnetic"}, "run_times": {"this_property": ["Our DFT code, r²SCAN single point with Bader charges (10 atoms, 720 k-points, spin-polarised): 44 s on 16 vCPUs (AMD EPYC)."]}}